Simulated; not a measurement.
{"formula": "HgBiSb", "space_group": "I4mm", "property": "one free layer's structure and bands, and the energy to peel it off the crystal", "method": {"name": "r²SCAN+rVV10", "program": "dft", "known_error": "In our tests its exfoliation energies lay within the wide scatter of measurements for three crystals and 35% under the one measurement for a fourth, and of gapless layers only graphene has been compared, whose work function it put 0.3 eV too low."}, "notes": ["The layer is polar, so its work functions are for its lower face and then its upper one, by the heights in its structure.", "The layer's values leave out spin–orbit coupling.", "The layer was relaxed with about 14 Å of vacuum between its images, keeping its symmetry, and wasn't tested for distortions or unstable vibrations. Its cell is converged to about 0.3% by its stress, with any steps made between relaxations in fixed cells.", "The space group and the ground state are the bulk crystal's, as are the sizes of the errors in the later notes, though their warnings about the method hold for the layer too."], "caution": "Some of these results are doubtful; see the notes after them.", "values": {"exfoliation_energy_meV_per_Å2": 46.7, "exfoliation_energy_meV_per_atom": 156, "exfoliation_energy_from_a_better_stacking_meV_per_Å2": 50.8, "layer_band_gap_eV": 0.0, "layer_states_at_fermi_level_per_eV_per_atom": 0.51, "layer_work_function_eV": [4.09, 4.33], "layer_step_in_vacuum_level_eV": 0.24, "layer_magnetic_order": "none", "layer_thickness_between_outermost_nuclei_Å": 6.26, "layer_strain_when_freed_percent": -0.4, "layer_spacing_in_the_crystal_Å": 9.07, "shortest_contact_between_layers_Å": 3.63}, "structure": {"free_layer": {"layer_group_in_its_standard_setting": "p4mm", "cell": {"a": 3.15, "b": 3.15, "gamma": 90.0}, "columns": ["element", "x", "y", "height_Å"], "atoms": [["Hg", 0.5, 0.5, -3.132], ["Bi", 0.5, 0.5, 0.172], ["Sb", 0.5, 0.5, 3.132]], "relaxed_in": "r²SCAN+rVV10"}, "bulk_crystal": {"cell": {"a": 3.163, "c": 18.144}, "sites": [["Hg", "2a", 0, 0, 0], ["Bi", "2a", 0, 0, 0.1766], ["Sb", "2a", 0, 0, 0.3424]], "relaxed_in": "r²SCAN+rVV10", "starting_structure": "a calculated one from the Alexandria database"}}, "ground_state": {"method": "r²SCAN+rVV10", "program": "dft", "energy_above_hull_meV_per_atom": 101, "magnetic_order": "none"}, "notes_on_the_results": {"notes": ["By an estimate from runs of rigid layers, the crystal would gain 4.1 meV/Å² by sliding its layers to another stacking.", "The shortest contact between the crystal's layers is Hg–Sb, which may be partly a chemical bond, unlike those in the van der Waals crystals of our tests."]}, "run_times": {"this_property": ["r²SCAN+rVV10 single point, 9 runs (3 atoms): from 10 s (324 k-points, cell with vacuum) to 84 s (2,592 k-points) on 4 vCPUs (AMD EPYC), summing to 6.2 min.", "r²SCAN+rVV10 single point, 8 runs (3 atoms, 2,592 k-points): 16 to 32 s each on 16 vCPUs (AMD EPYC), summing to 3.4 min.", "r²SCAN+rVV10 relaxation in a fixed cell, 3 runs (3 atoms, 324 k-points, cell with vacuum): from 16 s to 20 s (both of those: 4 steps) on 4 vCPUs (AMD EPYC), summing to 56 s.", "r²SCAN+rVV10 single point with band energies (3 atoms, 324 k-points, bands at 126 k-points, cell with vacuum): 17 s on 4 vCPUs (AMD EPYC).", "Together these used 84 vCPU-minutes."]}}